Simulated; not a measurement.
{"formula": "CaGaF5", "space_group": "C2/c", "property": "Bader charges", "method": {"name": "r²SCAN, with Bader's analysis of the density", "program": "our DFT code", "known_error": "In our tests on over 100 crystals, our DFT code's and VASP's mean charges of an element differed by 0.01 e in the median, and by about 0.3 e at most, in perchlorates, where our DFT code's match a calculation with all the electrons."}, "notes": ["A Bader charge is not an oxidation state: in a salt it's usually smaller, and in an alloy it also counts how the atoms share the space.", "Our own script averages the atoms' charges, and gives any maximum of the density on a bond between two like atoms of a non-metal or metalloid to those atoms.", "The remaining notes are on the crystal's structure and ground state.", "The gap of a halide in r²SCAN is typically 25 to 35% too narrow, by our tests."], "caution": "The crystal's structure or ground state is in some doubt; see the notes after the results.", "values": {"mean_charges_e": {"Ca": 1.72, "Ga": 2.22, "F": -0.79}, "mean_basin_volumes_Å3": {"Ca": 11.7, "Ga": 6.5, "F": 15.8}}, "structure": {"cell": {"a": 8.915, "b": 6.408, "c": 7.56, "beta": 115.21}, "sites": [["Ca", "4e", 0, 0.4552, 0.25], ["Ga", "4a", 0, 0, 0], ["F", "4e", 0, 0.0739, 0.25], ["F", "8f", 0.0126, 0.2924, 0.9714], ["F", "8f", 0.2271, 0.0206, 0.6173]], "relaxed_in": "r²SCAN", "starting_structure": "a calculated one from the Open Quantum Materials Database"}, "ground_state": {"method": "r²SCAN", "program": "our DFT code", "energy_above_hull_meV_per_atom": 0, "magnetic_order": "none"}, "notes_on_the_results": {"notes": ["The remaining notes are on the crystal's structure and ground state.", "The crystal's relaxation moved far from the starting structure."]}, "run_times": {"this_property": ["Our DFT code, r²SCAN single point with Bader charges (14 atoms, 245 k-points): 12 s on 16 vCPUs (AMD EPYC)."]}}